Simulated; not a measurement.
{"formula": "Ag3MnI2Cl6", "space_group": "C2/m", "property": "magnetic ground state among collinear orders", "method": {"name": "r²SCAN+U+rVV10 (U = 1.7 eV on Mn)", "program": "dft", "known_error": "On oxides and halides with a U in our tests, it told rightly whether a magnet has a net moment or is an antiferromagnet in 158 of 184, missed measured ordered moments by 0.3 μB on average, and gave an order to 10 of 11 that really have none. Its competing phases and elements may have used any of our builds. Put on one zero, their energies agreed within 0.13 meV per atom in nine of ten, but about one magnetic run in fifty ended in another state."}, "notes": ["The moments are spins alone, and a site's is that within a sphere whose radius is about 0.4 of its atom's shortest bond.", "A label such as Ag1 counts that element's sites, in the structure's order.", "The values with spin–orbit coupling rest on a further run, with no atom moved and the spins started along c. All the others leave it out.", "The polarisation is averaged over about 0.1 eV.", "Moments that are too large can reverse the polarisation's sign, as they do in iron."], "caution": "Some of these results are doubtful; see the notes after them.", "values": {"magnetic_order": "ferromagnetic", "kind_of_order_is_decided_in_this_method": true, "net_moment_μB_per_formula_unit": 2.72, "magnetisation_T": 0.11, "site_moments_μB": {"Ag1": -0.07, "Ag2": -0.19, "Mn": 3.97, "I": -0.23, "Cl1": -0.07, "Cl2": -0.08}, "spin_polarisation_at_fermi_level_percent": 25, "with_spin_orbit": {"sizes_of_spin_moments_μB": {"Ag": 0.15, "Mn": 3.98, "I": 0.22}, "net_spin_moment_μB_per_formula_unit": 2.8}, "without_it_on_the_same_k_points": {"sizes_of_spin_moments_μB": {"Ag": {"from": 0.09, "to": 0.2}, "Mn": 3.96, "I": 0.24}, "net_spin_moment_μB_per_formula_unit": 2.58}, "list_of_orders": [{"order": "parallel spins", "energy_meV_per_magnetic_atom": 0}, {"order": "spins opposed in none of the Mn–Mn pairs at 5.96 Å and all at 7.68 Å", "energy_meV_per_magnetic_atom": 22}, {"order": "spins opposed in all of the Mn–Mn pairs at 5.96 Å and none at 7.68 Å", "energy_meV_per_magnetic_atom": 41}, {"order": "spins opposed in all of the Mn–Mn pairs at 5.96 Å and all at 7.68 Å", "energy_meV_per_magnetic_atom": 58}]}, "structure": {"cell": {"a": 13.427, "b": 7.475, "c": 5.958, "beta": 86.3}, "sites": [["Ag", "2a", 0, 0, 0], ["Ag", "4f", 0.25, 0.25, 0.5], ["Mn", "2d", 0, 0.5, 0.5], ["I", "4i", 0.1838, 0, 0.1931], ["Cl", "4i", 0.365, 0, 0.7568], ["Cl", "8j", 0.0822, 0.2573, 0.7173]], "relaxed_in": "r²SCAN+U+rVV10 (U = 1.7 eV on Mn)", "starting_structure": "a calculated one from the Alexandria database"}, "ground_state": {"method": "r²SCAN+U+rVV10", "program": "dft", "energy_above_hull_meV_per_atom": 87}, "notes_on_the_results": {"notes": ["By their coarse meshes of k-points, the list's energies can be several meV off.", "This is the lowest state found from 16 collinear starts. The list's distances and energies, per Mn, are from rougher runs with fewer k-points, on the structure relaxed from parallel spins. With the full k-points, and relaxed only where that promised a gain, the best other state lies 22 meV per Mn higher. The list leaves out further states, from +50 up.", "The electrons with a U may settle in several states, and this is the lowest that a search found in this cell.", "The crystal comes out as a metal with its U, which suits insulators: a U favours moments, and an order of charges or orbitals that would open a gap can be missed."]}}